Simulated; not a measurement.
{"formula": "Cs2MgSn", "space_group": "Cmcm", "property": "refractive index and optical absorption", "method": {"name": "r²SCAN by independent particles, moved to HSE06's gap, without excitons, local fields, phonons or spin–orbit coupling", "program": "dft", "known_error": "In our tests on 54 crystals with direct gaps over 1.2 eV, it missed the refractive index measured below the gap by 3% on average, while Abbe numbers were about a quarter too high, and absorption near the edge was often only half the measured."}, "structure": {"cell": {"a": 12.172, "b": 9.125, "c": 6.924}, "sites": [["Cs", "8g", 0.1675, 0.3635, 0.25], ["Mg", "4a", 0, 0, 0], ["Sn", "4c", 0, 0.761, 0.25]], "relaxed_in": "r²SCAN", "starting_structure": "a calculated one from the Alexandria database"}, "values": {"refractive_index_at_long_wavelengths": 3.09, "electronic_permittivity": 9.56, "refractive_index_at_589_nm": 3.63, "refractive_index_at_589_nm_by_polarisation": {"along a": 2.69, "along b": 3.83, "along c": 4.22}, "birefringence_at_long_wavelengths": 0.571, "birefringence_at_589_nm": 1.534, "abbe_number": null, "onset_of_direct_absorption_at_1_per_μm_eV": 1.12, "onset_above_band_gap_eV": 0.43, "onset_of_direct_absorption_at_10_per_μm_eV": 1.53, "direct_absorption_at_589_nm_per_μm": 49, "efficiency_of_an_ideal_solar_cell_0.5_μm_thick_by_direct_absorption_percent": 19.0}, "ground_state": {"method": "r²SCAN", "program": "dft", "energy_above_hull_meV_per_atom": 0, "magnetic_order": "none"}, "notes_on_the_results": {"notes": ["Every transition is moved up by 0.15 eV, which makes the least direct gap 0.69 eV, as in HSE06. That is also its band gap.", "The transition across r²SCAN's least direct gap, at Γ, is weak: its Kane energy 2|p|²/m is 0.23 eV, as a mean over polarisations (0.70 along a, 0.00 along b and 0.00 along c). The first transition at that point whose mean Kane energy is 1 eV or more lies 0.50 eV higher.", "Direct absorption that is under 1 per μm, but can still matter in a thick piece, begins at the least direct gap of 0.69 eV.", "Some polarisation reaches 1 per μm at 0.72 eV, and at 1.22 eV all of them do, a spread of 0.50 eV. By axis, it is first reached at 0.72 eV along a, 1.14 eV along b and 1.22 eV along c. In between, the strongest absorption falls back to 1.9 per μm, at 1.08 eV.", "Up to 8 eV, the mean ε₂, smoothed by 0.1 eV, has peaks of 17 at 2.2 eV and 7.5 at 3.7 eV.", "Light of 589 nm lies above the direct gap, so the index there is the real part of a complex one, which we haven't tested and which can change fast with the wavelength. The mean index doesn't rise from 656 nm to 486, where it is 3.53 and 1.87, so it has no Abbe number.", "Sunlight (AM1.5G) offers 60.8 mA/cm² above the band gap of 0.69 eV, of which a film 500 nm thick on a mirror, with no reflection at its front, absorbs 49.8. With only the radiative loss of a perfect absorber with that gap, a film's efficiency would be 19.0%.", "The onsets share the error of HSE06's gap. In our tests on 27 semiconductors to which it gave under 1 eV, HSE06 missed the measured gap by 0.2 eV on average.", "The remaining notes are on the crystal's structure and ground state.", "At its size, the gap in r²SCAN is typically 20 to 40% too narrow, by our tests, and can be under half the real one."]}, "run_times": {"this_property": ["HSE06 single point with band energies (8 atoms, 36 k-points, bands at 4 k-points): 20 s on 16 vCPUs (Intel Xeon).", "r²SCAN single point with independent-particle optics (8 atoms, 105 k-points, 105 bands, k·p interpolation between the k-points): 48 s on 4 vCPUs (Intel Xeon).", "r²SCAN single point with independent-particle optics (8 atoms, 105 k-points, 1 k-point for the optics, 16 empty bands): 16 s on 4 vCPUs (Intel Xeon).", "Together these used 9.6 vCPU-minutes."]}}